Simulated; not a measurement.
{"material": "amorphous Zn₃₀Sn₂₈In₂₄Ga₁₈ oxide", "nominal_atomic_percent": {"Ga": 7.23, "In": 9.64, "O": 59.84, "Sn": 11.24, "Zn": 12.05}, "how_its_cells_were_made": "The learned potential PET-MAD-S 1.6 cooled 6 melts of about 99 atoms (starting temperature 3400 to 3900 K) at 75 to 86 K/ps, with its pressure corrected to DFT's, to 45% of their starting temperature, and then to 300 K in a few ps. VASP, in r²SCAN+rVV10 without spin, then relaxed each glass's atoms and volume at 0 K. Springs kept the hot anions from pairing. So fast a quench leaves more disorder than a real glass has, and the composition may really crystallise or unmix.", "cell": "Number 3 of 6. One cell's values scatter about the glass's.", "atoms_in_the_cell": {"Ga": 7, "In": 9, "O": 58, "Sn": 11, "Zn": 12}, "structure": {"method": "A learned potential's quench, last relaxed in r²SCAN+rVV10 by our DFT code.", "cubic_cell_side_angstrom": 10.697, "positions_angstrom": {"Ga": [[4.23, 10.06, 1.51], [2.05, 8.54, 6.34], [0.82, 0.6, 0.54], [6.29, 5.22, 1.86], [7.47, 4.57, 7.82], [0.76, 10.7, 8.56], [9.24, 6.77, 6.02]], "In": [[6.34, 4.63, 5.11], [1.95, 1.42, 6.06], [0.91, 6.9, 3.93], [10.31, 3.68, 5.93], [3.21, 5.01, 7.13], [10.28, 1.96, 3.21], [8.75, 8.61, 9.27], [6.59, 8.32, 3.9], [9.86, 9.76, 6.01]], "O": [[7.66, 1.41, 6.83], [6.77, 8.83, 8.54], [4.49, 9.23, 10.37], [2.43, 10.62, 1.53], [7.96, 10.02, 10.67], [6.43, 10.28, 5.09], [0.08, 1.52, 9.57], [1.04, 3.82, 3.27], [2.87, 9.15, 4.74], [0.65, 8.52, 2.56], [5.49, 0.85, 8.64], [9.15, 3.75, 7.87], [9.43, 0.26, 4.45], [1.28, 7.08, 9.33], [1.67, 4.32, 8.48], [10.31, 0.38, 1.84], [7.47, 0.97, 2.77], [8.01, 5.55, 1.29], [7.06, 4.83, 9.58], [5.91, 3.81, 7.14], [10.66, 1.82, 6.81], [4.03, 0.99, 6.23], [1.5, 1.13, 3.99], [4.19, 6.18, 8.61], [1.68, 2.4, 0.77], [4.12, 3.33, 9.64], [6.32, 5.97, 3.51], [2.48, 6.73, 6.2], [0.92, 9.72, 10.15], [3.21, 8.93, 7.85], [5.4, 0.8, 0.71], [9.57, 7.79, 0.33], [9.54, 3.13, 1.61], [0.32, 8.08, 5.6], [5.51, 7.79, 5.54], [9.58, 6.32, 4.08], [0.36, 6.17, 1.75], [0.01, 5.57, 6.53], [2.83, 6.2, 3.42], [4.4, 0.58, 3.08], [4.96, 5.89, 0.87], [2.78, 7.65, 0.65], [6.19, 2.6, 4.46], [2.07, 3.54, 5.81], [2.38, 1.14, 8.49], [8.29, 8.37, 5.8], [8.1, 8.51, 2.58], [7.8, 2.18, 9.77], [8.98, 2.94, 4.56], [3.98, 3.21, 2.69], [10.19, 4.64, 10.24], [7.79, 5.54, 6.27], [4.93, 8.65, 2.52], [9.31, 7.0, 8.11], [6.45, 3.41, 1.25], [4.26, 4.92, 5.28], [1.18, 10.19, 6.8], [9.55, 10.29, 8.12]], "Sn": [[5.75, 1.97, 2.51], [3.32, 7.74, 9.42], [7.72, 1.22, 4.8], [2.85, 4.21, 4.01], [9.11, 1.72, 8.25], [6.18, 10.18, 9.91], [2.2, 2.78, 9.6], [0.83, 7.91, 0.59], [9.15, 6.89, 2.17], [8.39, 3.83, 0.17], [0.02, 5.63, 8.59]], "Zn": [[5.74, 2.34, 10.01], [0.42, 4.25, 1.41], [5.11, 5.05, 9.86], [6.59, 8.9, 6.68], [5.68, 1.92, 6.91], [2.73, 1.69, 2.47], [4.46, 10.34, 4.81], [8.53, 10.3, 1.82], [3.88, 0.01, 7.96], [3.94, 7.05, 4.93], [1.62, 9.96, 3.35], [3.99, 7.05, 2.02]]}}, "density": {"method": "The volume that VASP's r²SCAN+rVV10 gave after the learned potential's quench.", "known_error": "It was 4% from the measured density (root mean square) in 45 oxide glasses and dense films.", "g_per_cm3": 6.16}, "thermal_conductivity": {"method": "Calculated by the harmonic theory of Allen and Feldman, in r²SCAN+rVV10 without spin, by our plane-wave PAW DFT code. That relaxed the cell's atoms again at its volume, to 0.003 eV/Å, and found its force constants by perturbation theory, at 500 eV and Γ. They were interpolated to 4×4×4 wavevectors, with the long-ranged forces of the Born charges. A mode's diffusivity sums its couplings to the others by the heat flux, and we gave that sum's delta function a Gaussian's standard deviation of 1 meV, which is four spacings of the lower half of the modes. The modes have Bose–Einstein statistics, and the structure is frozen at every temperature. Anharmonicity, the long free paths of sound waves, any electrons' heat and a film's interfaces are left out.", "known_error": "It usually reads low, and it failed its check on films. For about 55 bulk oxide glasses at room temperature, it gave a median 0.8 of the measured value, and 0.65 to 1.1 for eight in ten. About a quarter of those were measured as diffusivities, which we multiplied by our own heat capacities. For 19 oxide and nitride films the median was 0.8 too, but that range was 0.5 to 1.6, and it predicted the changes between one laboratory's films no better than assuming none. In–Zn and In–Ga–Zn oxides read 0.45 to 0.75, and no oxide of Hf or Zr could be checked. Other temperatures are nearly unchecked, and the cold values can be much lower still, as Si₃N₄'s was at 100 K.", "cautions": ["Some of these results are doubtful; see the notes after them."], "at_300_k_w_per_m_k": 0.799, "along_x_y_and_z_at_300_k_w_per_m_k": [0.83, 0.715, 0.852], "by_temperature_w_per_m_k": {"100 K": 0.462, "150 K": 0.599, "200 K": 0.691, "250 K": 0.754, "300 K": 0.799, "400 K": 0.853, "500 K": 0.883, "600 K": 0.9}, "notes_on_the_results": {"cautions": ["In this cell, some interpolated modes away from Γ are imaginary, and are left out."]}}, "dielectric_response": {"method": "Perturbation theory in r²SCAN+rVV10 by our DFT code, on a shifted 2×2×2 mesh, with the ions' part from the harmonic modes at Γ. One soft mode can dominate that part in a cell.", "known_error": "These weren't themselves checked against measurements. In 356 oxide cells both constants were a median 2% above those of a method in VASP, whose static constant erred by about 25% against measured oxides. That one was 1.6 to 1.8 times too high for five of nine films with much La or Zr, and only 0.4 to 0.6 of the four highest measured constants, those of Nb₂O₅, SrTa₂O₆, LaLuO₃ and a bismuth borate.", "electronic_dielectric_constant": 4.23, "static_dielectric_constant": 16.9, "mean_born_charges_e": {"Ga": 2.99, "In": 3.28, "O": -2.08, "Sn": 3.97, "Zn": 2.19}}, "run_times": ["r²SCAN+rVV10 relaxation, perturbation theory with a field and Allen–Feldman sums in our DFT code (97 atoms): 688 s on 16 vCPUs (AMD EPYC)."]}